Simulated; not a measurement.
{"formula": "RbCu2Br3", "space_group": "Cmcm", "property": "spin–orbit splittings at the band edges", "method": {"name": "r²SCAN with spin–orbit coupling", "program": "dft", "known_error": "In our tests on 11 semiconductors with no atom heavier than tellurium, r²SCAN's split-off energies were typically 5% under the measured ones (in Carrier and Wei, arXiv:cond-mat/0403409), while its gaps are usually too narrow, and its spin splittings have had only one test against measurement (Sakano et al., arXiv:1205.3005)."}, "notes": ["The bands, and so the gap, were made self-consistent with spin–orbit coupling, with no atom moved.", "The crystal has an inversion, which with time reversal keeps every level twofold, so no band's spins are split.", "The remaining notes are on the crystal's structure and ground state.", "r²SCAN binds monovalent Cu in halides too weakly against divalent Cu and the metal, by 0.3 to 0.5 eV for each Cu atom in our tests against measurement. So it makes the real CuCl, CuBr and CuI unstable, and halides with less Cu too stable.", "r²SCAN+rVV10 puts Cu's and Ag's filled d levels too high, so such a compound's gap is typically 1 to 2 eV too narrow, and can close."], "values": {"r²SCAN_gap_without_the_coupling_eV": 2.19, "r²SCAN_gap_with_the_coupling_eV": 2.17, "valence_top_at": "Γ", "conduction_bottom_at": "Γ", "valence_spin_splitting_meV": 0, "valence_spin_splitting_coefficient_α_eV_Å": 0, "conduction_spin_splitting_meV": 0, "conduction_spin_splitting_coefficient_α_eV_Å": 0}, "structure": {"cell": {"a": 10.051, "b": 12.448, "c": 5.197}, "sites": [["Rb", "4c", 0, 0.1964, 0.25], ["Cu", "8e", 0.3294, 0, 0], ["Br", "4c", 0, 0.6115, 0.25], ["Br", "8g", 0.2089, 0.8691, 0.25]], "relaxed_in": "r²SCAN+rVV10", "starting_structure": "a calculated one from the Materials Project"}, "ground_state": {"method": "r²SCAN+rVV10", "program": "dft", "energy_above_hull_meV_per_atom": 5, "magnetic_order": "none"}, "notes_on_the_results": {"notes": ["Without the coupling, neither edge is a threefold level that lies clear of the other bands, so no split-off energy is given."]}, "run_times": {"this_property": ["r²SCAN single point (12 atoms, 32 k-points): 9 s on 4 vCPUs (Intel Xeon Platinum 8488C).", "r²SCAN single point (12 atoms, 120 k-points): 15 s on 16 vCPUs (Intel Xeon).", "r²SCAN single point with band energies, 2 runs (12 atoms, 32 k-points): 7 s (bands at 5 k-points) and 20 s (bands at 58 k-points) on 4 vCPUs (Intel Xeon).", "r²SCAN+SOC single point with band energies (12 atoms, 32 k-points, with a search for the band edges over many further k-points): 11 s on 16 vCPUs (AMD EPYC).", "Together these used 9.3 vCPU-minutes."]}}